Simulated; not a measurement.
{"material": "Si₀.₀₉₃₇₅Ge₀.₉₀₆₂₅/GaAs₀.₁₂₅P₀.₆₂₅Sb₀.₂₅ on Si₀.₀₉₃₇₅Ge₀.₉₀₆₂₅(110)", "family": "junctions between semiconductors of different families", "design": {"substrate": "Si0.09375Ge0.90625", "face": "110", "first": "Si0.09375Ge0.90625", "second": "GaAs0.125P0.625Sb0.25"}, "junction": "Si₀.₀₉₃₇₅Ge₀.₉₀₆₂₅/GaAs₀.₁₂₅P₀.₆₂₅Sb₀.₂₅ on Si₀.₀₉₃₇₅Ge₀.₉₀₆₂₅(110)", "substrate": "Si0.09375Ge0.90625", "face": "110", "method": "VASP. Each layer is strained to the substrate's lattice and relaxed in r²SCAN+rVV10. Its band edges are HSE06's, plus the shift that spin–orbit coupling gives the valence edge in r²SCAN. A superlattice of the two, relaxed in r²SCAN, lines them up. An alloy's conduction edge is the centre of its lowest unfolded valley. Its valence edge comes from the centre of its cell's three top levels, split again by the standard three-band formula, with its parents' calculated splitting under this strain and the cell's own strength of spin–orbit coupling.", "check_against_measurements": {"summary": "Against 14 measured junctions between families, the barrier for holes missed by 0.38 eV on average and by up to 0.75. Ten have germanium or its tin alloy as one side, six of them from one laboratory, and all ten steps came out too large in size. Only two join a III–V to a II–VI, and both came out about 0.2 eV too small. The other two, with silicon and copper chloride, came out 0.6 eV too small, and silicon-rich layers were left out of these rules after that was seen. Ten were measured on (001), where the offset depends on the interface's make-up, and all were calculated on (110). Barriers for electrons missed by 0.34 on average, their changes were no better than predicting none, and the gaps weren't scored.", "properties": {"barrier for holes": {"bar": "missed, with values 0.38 eV off on average against a bar of 0.34, though its error in a change is 0.17 where predicting no change has 0.49", "least_change_taken_as_resolved": "0.65 eV"}}, "failed": {"barrier for electrons": "an error in a change of 0.34 eV, against a bar of 0.17 and 0.33 for predicting no change"}}, "limits": "The atoms are at rest and the interfaces abrupt. Each layer is taken as coherent and uniform, whether or not it could be grown so. This method's gaps are mostly too small, by up to about 0.3 eV in cubic III–V compounds, 0.5 in cubic II–VI ones and 0.9 in ZnO, so it can close a narrow gap that is really open. Real interfaces between families mix and dope each other, which is left out. Against the centre of the top levels in cells of 256 atoms, in r²SCAN without spin–orbit coupling, an alloy's valence edge was mostly within 0.04 eV, but up to 0.12 too low in alloys of very unlike anions, whose highest, partly localised level lay up to 0.18 above it. The small cell also mixes the valleys, so the conduction edge can lie 0.3 eV above the cell's lowest level, and is then uncertain by about 0.1.", "definition": "A barrier is the step in energy that a carrier meets in passing from the first layer into the second, as the mean of the superlattice's two interfaces. For electrons it is the second layer's conduction edge less the first's, and for holes the first layer's valence edge less the second's.", "barriers_eV": {"HSE06": {"electrons": 0.312, "holes": 0.461}, "HSE06 with spin–orbit coupling": {"electrons": 0.312, "holes": 0.434}}, "alignment_as_calculated": "of type I, with both carriers in the first layer, though its smaller barrier is near enough to zero for the method's error to change the type", "first_layer": {"material": "Si0.09375Ge0.90625", "cell": "one special quasirandom structure of 32 atoms", "unstrained_a_by_Vegards_law_A": 5.63, "mean_strain_in_plane_percent": 0.0, "strain_along_growth_axis_percent": -0.06, "mean_tensile_stress_in_plane_GPa": 0.1, "mean_bond_lengths_A": {"Ge–Ge": 2.444, "Si–Ge": 2.408, "Si–Si": 2.371}, "band_gap_eV": {"HSE06": 0.9, "HSE06 with spin–orbit coupling": 0.811}, "HSE06_valleys_above_conduction_edge_eV": {"L": [0.02, 0.0, 0.0, 0.01], "Δ": [0.14, 0.14, 0.13], "X": [0.27, 0.29, 0.25], "Γ": [0.27]}, "splitting_of_top_two_valence_bands_from_its_parents_under_this_strain_eV": 0.0, "small_cells_own_highest_level_above_the_valence_edge_eV": 0.005, "structure_before_relaxing": {"cell_A": [[7.962, 0.0, 0.0], [0.0, 11.26, 0.0], [0.0, 0.0, 7.962]], "symbols": ["Si", "Si", "Ge", "Ge", "Ge", "Ge", "Si", "Ge", "Ge", "Ge", "Ge", "Ge", "Ge", "Ge", "Ge", "Ge", "Ge", "Ge", "Ge", "Ge", "Ge", "Ge", "Ge", "Ge", "Ge", "Ge", "Ge", "Ge", "Ge", "Ge", "Ge", "Ge"], "positions_A": [[0.0, 0.0, 0.995], [0.0, 1.408, 2.986], [1.991, 2.815, 2.986], [1.991, 4.222, 0.995], [0.0, 0.0, 4.976], [0.0, 1.408, 6.967], [1.991, 2.815, 6.967], [1.991, 4.222, 4.976], [0.0, 5.63, 0.995], [0.0, 7.038, 2.986], [1.991, 8.445, 2.986], [1.991, 9.852, 0.995], [0.0, 5.63, 4.976], [0.0, 7.038, 6.967], [1.991, 8.445, 6.967], [1.991, 9.852, 4.976], [3.981, 0.0, 0.995], [3.981, 1.408, 2.986], [5.972, 2.815, 2.986], [5.972, 4.222, 0.995], [3.981, 0.0, 4.976], [3.981, 1.408, 6.967], [5.972, 2.815, 6.967], [5.972, 4.222, 4.976], [3.981, 5.63, 0.995], [3.981, 7.038, 2.986], [5.972, 8.445, 2.986], [5.972, 9.852, 0.995], [3.981, 5.63, 4.976], [3.981, 7.038, 6.967], [5.972, 8.445, 6.967], [5.972, 9.852, 4.976]]}, "structure_after_relaxing": {"cell_A": [[7.962, 0.0, 0.0], [0.0, 11.26, 0.0], [0.0, 0.0, 7.957]], "symbols": ["Si", "Si", "Ge", "Ge", "Ge", "Ge", "Si", "Ge", "Ge", "Ge", "Ge", "Ge", "Ge", "Ge", "Ge", "Ge", "Ge", "Ge", "Ge", "Ge", "Ge", "Ge", "Ge", "Ge", "Ge", "Ge", "Ge", "Ge", "Ge", "Ge", "Ge", "Ge"], "positions_A": [[0.004, 0.027, 1.017], [0.001, 1.387, 2.959], [1.96, 2.786, 2.979], [1.987, 4.195, 0.971], [0.004, 0.028, 4.951], [0.027, 1.408, 6.99], [1.986, 2.809, 6.967], [1.982, 4.188, 4.996], [0.005, 5.623, 0.991], [0.005, 7.031, 2.984], [1.986, 8.451, 2.98], [1.959, 9.881, 1.0], [0.005, 5.624, 4.977], [-0.0, 7.038, 6.963], [1.981, 8.457, 6.967], [1.985, 9.858, 4.97], [3.976, 0.005, 0.991], [3.981, 1.408, 2.984], [6.002, 2.786, 2.979], [5.976, 4.217, 0.998], [3.976, 0.005, 4.977], [3.954, 1.431, 6.963], [5.976, 2.809, 6.966], [5.98, 4.211, 4.969], [3.977, 5.618, 0.995], [3.976, 7.037, 2.98], [5.976, 8.45, 2.98], [6.002, 9.887, 0.995], [3.976, 5.617, 4.973], [3.981, 7.045, 6.967], [5.98, 8.458, 6.967], [5.976, 9.865, 4.974]]}}, "second_layer": {"material": "GaAs0.125P0.625Sb0.25", "cell": "one special quasirandom structure of 32 atoms", "unstrained_a_by_Vegards_law_A": 5.631, "mean_strain_in_plane_percent": -0.02, "strain_along_growth_axis_percent": -0.08, "mean_tensile_stress_in_plane_GPa": 0.0, "mean_bond_lengths_A": {"Ga–As": 2.453, "Ga–P": 2.383, "Ga–Sb": 2.579}, "band_gap_eV": {"HSE06": 1.673, "HSE06 with spin–orbit coupling": 1.556}, "HSE06_valleys_above_conduction_edge_eV": {"Δ": [0.08, 0.1, 0.0], "L": [0.05, 0.06, 0.04, 0.04], "Γ": [0.05], "X": [0.14, 0.17, 0.06]}, "splitting_of_top_two_valence_bands_from_its_parents_under_this_strain_eV": 0.001, "small_cells_own_highest_level_above_the_valence_edge_eV": 0.168, "structure_before_relaxing": {"cell_A": [[7.962, 0.0, 0.0], [0.0, 11.26, 0.0], [0.0, 0.0, 7.964]], "symbols": ["Ga", "As", "Ga", "P", "Ga", "P", "Ga", "P", "Ga", "P", "Ga", "Sb", "Ga", "P", "Ga", "As", "Ga", "Sb", "Ga", "P", "Ga", "Sb", "Ga", "P", "Ga", "Sb", "Ga", "P", "Ga", "P", "Ga", "P"], "positions_A": [[0.0, 0.0, 0.996], [0.0, 1.408, 2.987], [1.991, 2.815, 2.987], [1.991, 4.222, 0.996], [0.0, 0.0, 4.978], [0.0, 1.408, 6.969], [1.991, 2.815, 6.969], [1.991, 4.222, 4.978], [0.0, 5.63, 0.996], [0.0, 7.038, 2.987], [1.991, 8.445, 2.987], [1.991, 9.852, 0.996], [0.0, 5.63, 4.978], [0.0, 7.038, 6.969], [1.991, 8.445, 6.969], [1.991, 9.852, 4.978], [3.981, 0.0, 0.996], [3.981, 1.408, 2.987], [5.972, 2.815, 2.987], [5.972, 4.222, 0.996], [3.981, 0.0, 4.978], [3.981, 1.408, 6.969], [5.972, 2.815, 6.969], [5.972, 4.222, 4.978], [3.981, 5.63, 0.996], [3.981, 7.038, 2.987], [5.972, 8.445, 2.987], [5.972, 9.852, 0.996], [3.981, 5.63, 4.978], [3.981, 7.038, 6.969], [5.972, 8.445, 6.969], [5.972, 9.852, 4.978]]}, "structure_after_relaxing": {"cell_A": [[7.962, 0.0, 0.0], [0.0, 11.26, 0.0], [0.0, 0.0, 7.957]], "symbols": ["Ga", "As", "Ga", "P", "Ga", "P", "Ga", "P", "Ga", "P", "Ga", "Sb", "Ga", "P", "Ga", "As", "Ga", "Sb", "Ga", "P", "Ga", "Sb", "Ga", "P", "Ga", "Sb", "Ga", "P", "Ga", "P", "Ga", "P"], "positions_A": [[-0.113, 0.125, 0.924], [-0.038, 1.466, 2.999], [1.897, 2.962, 2.978], [1.929, 4.274, 0.961], [-0.054, 0.04, 5.043], [-0.044, 1.472, 6.944], [1.832, 2.897, 6.962], [1.93, 4.269, 5.001], [-0.012, 5.677, 0.984], [-0.043, 6.981, 2.999], [1.816, 8.372, 3.077], [1.947, 9.818, 0.97], [-0.025, 5.659, 4.983], [-0.017, 6.986, 6.947], [1.984, 8.245, 6.891], [1.924, 9.801, 5.017], [4.155, -0.135, 0.998], [4.003, 1.445, 3.004], [6.048, 3.008, 3.0], [6.02, 4.277, 0.964], [4.031, -0.208, 4.978], [3.997, 1.444, 6.949], [6.103, 2.942, 6.947], [6.024, 4.278, 5.004], [3.982, 5.536, 0.862], [4.001, 7.009, 2.993], [6.127, 8.516, 2.985], [6.075, 9.801, 0.963], [3.996, 5.511, 5.096], [4.016, 6.981, 6.942], [6.012, 8.391, 6.954], [6.04, 9.8, 5.0]]}}, "superlattice_before_relaxing": {"cell_A": [[7.962, 0.0, 0.0], [0.0, 11.26, 0.0], [0.0, 0.0, 31.83]], "symbols": ["Si", "Si", "Ge", "Ge", "Ge", "Ge", "Si", "Ge", "Ge", "Ge", "Ge", "Ge", "Ge", "Ge", "Ge", "Ge", "Ge", "Ge", "Ge", "Ge", "Ge", "Ge", "Ge", "Ge", "Ge", "Ge", "Ge", "Ge", "Ge", "Ge", "Ge", "Ge", "Si", "Si", "Ge", "Ge", "Ge", "Ge", "Si", "Ge", "Ge", "Ge", "Ge", "Ge", "Ge", "Ge", "Ge", "Ge", "Ge", "Ge", "Ge", "Ge", "Ge", "Ge", "Ge", "Ge", "Ge", "Ge", "Ge", "Ge", "Ge", "Ge", "Ge", "Ge", "Ga", "As", "Ga", "P", "Ga", "P", "Ga", "P", "Ga", "P", "Ga", "Sb", "Ga", "P", "Ga", "As", "Ga", "Sb", "Ga", "P", "Ga", "Sb", "Ga", "P", "Ga", "Sb", "Ga", "P", "Ga", "P", "Ga", "P", "Ga", "As", "Ga", "P", "Ga", "P", "Ga", "P", "Ga", "P", "Ga", "Sb", "Ga", "P", "Ga", "As", "Ga", "Sb", "Ga", "P", "Ga", "Sb", "Ga", "P", "Ga", "Sb", "Ga", "P", "Ga", "P", "Ga", "P"], "positions_A": [[0.004, 0.027, 1.017], [0.001, 1.387, 2.959], [1.96, 2.786, 2.979], [1.987, 4.195, 0.971], [0.004, 0.028, 4.951], [0.027, 1.408, 6.99], [1.986, 2.809, 6.967], [1.982, 4.188, 4.996], [0.005, 5.623, 0.991], [0.005, 7.031, 2.984], [1.986, 8.451, 2.98], [1.959, 9.881, 1.0], [0.005, 5.624, 4.977], [7.962, 7.038, 6.963], [1.981, 8.457, 6.967], [1.985, 9.858, 4.97], [3.976, 0.005, 0.991], [3.981, 1.408, 2.984], [6.002, 2.786, 2.979], [5.976, 4.217, 0.998], [3.976, 0.005, 4.977], [3.954, 1.431, 6.963], [5.976, 2.809, 6.966], [5.98, 4.211, 4.969], [3.977, 5.618, 0.995], [3.976, 7.037, 2.98], [5.976, 8.45, 2.98], [6.002, 9.887, 0.995], [3.976, 5.617, 4.973], [3.981, 7.045, 6.967], [5.98, 8.458, 6.967], [5.976, 9.865, 4.974], [0.004, 0.027, 8.974], [0.001, 1.387, 10.916], [1.96, 2.786, 10.937], [1.987, 4.195, 8.929], [0.004, 0.028, 12.908], [0.027, 1.408, 14.947], [1.986, 2.809, 14.924], [1.982, 4.188, 12.953], [0.005, 5.623, 8.948], [0.005, 7.031, 10.941], [1.986, 8.451, 10.938], [1.959, 9.881, 8.957], [0.005, 5.624, 12.935], [7.962, 7.038, 14.92], [1.981, 8.457, 14.925], [1.985, 9.858, 12.927], [3.976, 0.005, 8.948], [3.981, 1.408, 10.941], [6.002, 2.786, 10.936], [5.976, 4.217, 8.955], [3.976, 0.005, 12.935], [3.954, 1.431, 14.921], [5.976, 2.809, 14.924], [5.98, 4.211, 12.926], [3.977, 5.618, 8.952], [3.976, 7.037, 10.937], [5.976, 8.45, 10.938], [6.002, 9.887, 8.953], [3.976, 5.617, 12.931], [3.981, 7.045, 14.924], [5.98, 8.458, 14.925], [5.976, 9.865, 12.931], [7.849, 0.125, 16.839], [7.924, 1.466, 18.913], [1.897, 2.962, 18.893], [1.929, 4.274, 16.876], [7.908, 0.04, 20.958], [7.918, 1.472, 22.859], [1.832, 2.897, 22.877], [1.93, 4.269, 20.915], [7.95, 5.677, 16.899], [7.919, 6.981, 18.914], [1.816, 8.372, 18.992], [1.947, 9.818, 16.885], [7.937, 5.659, 20.898], [7.945, 6.986, 22.862], [1.984, 8.245, 22.806], [1.924, 9.801, 20.932], [4.155, 11.125, 16.913], [4.003, 1.445, 18.919], [6.048, 3.008, 18.915], [6.02, 4.277, 16.879], [4.031, 11.052, 20.892], [3.997, 1.444, 22.864], [6.103, 2.942, 22.861], [6.024, 4.278, 20.919], [3.982, 5.536, 16.776], [4.001, 7.009, 18.908], [6.127, 8.516, 18.899], [6.075, 9.801, 16.878], [3.996, 5.511, 21.011], [4.016, 6.981, 22.857], [6.012, 8.391, 22.869], [6.04, 9.8, 20.915], [7.849, 0.125, 24.796], [7.924, 1.466, 26.871], [1.897, 2.962, 26.851], [1.929, 4.274, 24.833], [7.908, 0.04, 28.915], [7.918, 1.472, 30.817], [1.832, 2.897, 30.834], [1.93, 4.269, 28.873], [7.95, 5.677, 24.856], [7.919, 6.981, 26.871], [1.816, 8.372, 26.949], [1.947, 9.818, 24.843], [7.937, 5.659, 28.855], [7.945, 6.986, 30.82], [1.984, 8.245, 30.763], [1.924, 9.801, 28.89], [4.155, 11.125, 24.87], [4.003, 1.445, 26.876], [6.048, 3.008, 26.872], [6.02, 4.277, 24.836], [4.031, 11.052, 28.85], [3.997, 1.444, 30.821], [6.103, 2.942, 30.819], [6.024, 4.278, 28.876], [3.982, 5.536, 24.734], [4.001, 7.009, 26.865], [6.127, 8.516, 26.857], [6.075, 9.801, 24.835], [3.996, 5.511, 28.968], [4.016, 6.981, 30.814], [6.012, 8.391, 30.826], [6.04, 9.8, 28.872]]}, "superlattice_after_relaxing": {"cell_A": [[7.962, 0.0, 0.0], [0.0, 11.26, 0.0], [0.0, 0.0, 31.83]], "symbols": ["Si", "Si", "Ge", "Ge", "Ge", "Ge", "Si", "Ge", "Ge", "Ge", "Ge", "Ge", "Ge", "Ge", "Ge", "Ge", "Ge", "Ge", "Ge", "Ge", "Ge", "Ge", "Ge", "Ge", "Ge", "Ge", "Ge", "Ge", "Ge", "Ge", "Ge", "Ge", "Si", "Si", "Ge", "Ge", "Ge", "Ge", "Si", "Ge", "Ge", "Ge", "Ge", "Ge", "Ge", "Ge", "Ge", "Ge", "Ge", "Ge", "Ge", "Ge", "Ge", "Ge", "Ge", "Ge", "Ge", "Ge", "Ge", "Ge", "Ge", "Ge", "Ge", "Ge", "Ga", "As", "Ga", "P", "Ga", "P", "Ga", "P", "Ga", "P", "Ga", "Sb", "Ga", "P", "Ga", "As", "Ga", "Sb", "Ga", "P", "Ga", "Sb", "Ga", "P", "Ga", "Sb", "Ga", "P", "Ga", "P", "Ga", "P", "Ga", "As", "Ga", "P", "Ga", "P", "Ga", "P", "Ga", "P", "Ga", "Sb", "Ga", "P", "Ga", "As", "Ga", "Sb", "Ga", "P", "Ga", "Sb", "Ga", "P", "Ga", "Sb", "Ga", "P", "Ga", "P", "Ga", "P"], "positions_A": [[-0.003, 0.076, 0.962], [0.001, 1.467, 2.899], [1.957, 2.878, 2.942], [1.962, 4.273, 0.915], [0.005, 0.117, 4.91], [0.027, 1.494, 6.959], [1.985, 2.893, 6.973], [1.985, 4.252, 4.985], [-0.005, 5.713, 0.985], [0.003, 7.122, 2.984], [1.972, 8.54, 2.995], [1.932, 9.876, 0.968], [0.004, 5.681, 4.954], [7.96, 7.109, 6.939], [1.979, 8.532, 6.951], [1.987, 9.948, 4.971], [3.978, -0.061, 1.131], [3.98, 1.489, 2.996], [6.006, 2.873, 2.942], [5.998, 4.272, 0.933], [3.974, 0.103, 4.993], [3.954, 1.519, 6.972], [5.976, 2.894, 6.963], [5.976, 4.276, 4.95], [3.985, 5.671, 0.971], [3.975, 7.131, 2.942], [5.987, 8.537, 2.978], [6.024, 9.875, 0.931], [3.976, 5.691, 4.929], [3.982, 7.12, 6.928], [5.982, 8.539, 6.962], [5.974, 9.957, 4.97], [0.006, 0.111, 8.942], [0.007, 1.455, 10.891], [1.96, 2.865, 10.964], [1.984, 4.278, 8.944], [0.008, 0.12, 12.897], [0.008, 1.512, 14.922], [1.981, 2.878, 14.999], [1.996, 4.269, 13.002], [0.004, 5.712, 8.941], [0.01, 7.117, 10.939], [1.986, 8.548, 10.909], [1.954, 9.962, 8.929], [-0.002, 5.688, 12.919], [7.949, 7.027, 14.943], [1.988, 8.376, 14.771], [1.995, 9.945, 12.905], [3.976, 0.078, 8.934], [3.978, 1.48, 10.915], [6.006, 2.846, 10.937], [5.979, 4.298, 8.959], [3.976, 0.121, 12.924], [3.974, 1.5, 14.936], [5.979, 2.911, 14.924], [5.973, 4.3, 12.909], [3.979, 5.701, 8.92], [3.974, 7.132, 10.893], [5.979, 8.539, 10.965], [6.007, 9.966, 8.96], [3.99, 5.705, 12.866], [4.008, 7.019, 14.911], [5.993, 8.487, 14.953], [5.972, 9.963, 12.978], [7.838, 0.086, 16.876], [7.921, 1.381, 18.971], [1.9, 2.857, 18.934], [1.954, 4.164, 16.909], [7.908, -0.046, 20.993], [7.919, 1.388, 22.89], [1.832, 2.816, 22.875], [1.928, 4.198, 20.928], [7.958, 5.596, 16.914], [7.916, 6.898, 18.931], [1.823, 8.284, 18.975], [1.966, 9.823, 16.911], [7.94, 5.593, 20.923], [7.945, 6.916, 22.884], [1.984, 8.175, 22.82], [1.922, 9.714, 20.928], [4.148, 11.197, 16.764], [4.005, 1.355, 18.904], [6.044, 2.916, 18.953], [6.003, 4.198, 16.924], [4.033, 10.96, 20.88], [3.994, 1.356, 22.86], [6.101, 2.856, 22.87], [6.025, 4.208, 20.939], [3.979, 5.464, 16.79], [3.998, 6.915, 18.935], [6.109, 8.433, 18.911], [6.037, 9.807, 16.933], [3.994, 5.437, 21.045], [4.013, 6.908, 22.888], [6.008, 8.313, 22.878], [6.042, 9.713, 20.926], [7.849, 0.048, 24.831], [7.919, 1.403, 26.899], [1.894, 2.892, 26.828], [1.93, 4.194, 24.82], [7.912, -0.055, 28.923], [7.953, 1.341, 30.86], [1.836, 2.835, 30.771], [1.924, 4.195, 28.831], [7.952, 5.593, 24.864], [7.917, 6.897, 26.876], [1.818, 8.279, 26.971], [1.949, 9.742, 24.869], [7.949, 5.597, 28.875], [7.961, 6.988, 30.819], [1.979, 8.329, 30.907], [1.921, 9.718, 28.903], [4.154, 11.061, 24.893], [4.005, 1.381, 26.912], [6.046, 2.952, 26.872], [6.02, 4.199, 24.834], [4.036, 10.94, 28.863], [3.984, 1.365, 30.811], [6.12, 2.837, 30.807], [6.032, 4.2, 28.885], [3.981, 5.456, 24.76], [4.007, 6.919, 26.904], [6.128, 8.43, 26.83], [6.069, 9.729, 24.831], [3.986, 5.432, 29.026], [3.987, 6.98, 30.841], [5.993, 8.367, 30.807], [6.049, 9.71, 28.824]]}, "run_times": ["r²SCAN+rVV10 relaxation of a strained layer in VASP, 2 runs (32 atoms): 1,842 to 1,954 s each on 16 vCPUs (AMD EPYC).", "r²SCAN and HSE06 levels of a strained layer in VASP, 2 runs (32 atoms): 2,648 to 4,437 s each on 16 vCPUs (AMD EPYC).", "r²SCAN levels of a strained layer, without and with spin–orbit coupling, in VASP, 2 runs (32 atoms): 977 to 983 s each on 16 vCPUs (AMD EPYC).", "r²SCAN relaxation of the superlattice in VASP (128 atoms): 1,936 s on 60 vCPUs (Intel Xeon)."]}